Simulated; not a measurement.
{"formula": "Ru4Rh4Pt", "space_group": "I4/mmm", "property": "orbital make-up of the electronic states", "method": {"name": "r²SCAN, with Löwdin's projections of the states", "program": "our DFT code", "known_error": "In our tests on 61 crystals, our DFT code and VASP agreed within 0.05 eV on a centre and 1 point on a share nine times in ten, but another choice of orbitals often changes a share by 10 to 60% of itself, and typically moves a centre by 0.1 eV, or by 0.3 for an early metal's d and 0.7 for a metal's p."}, "notes": ["Our DFT code projects the states on free atoms' orbitals, made orthogonal by Löwdin's method, and our own script averages over energy, so counts and shares are approximate.", "A shell's centre is the mean energy of the middle 80% of its filled states, over all its element's atoms, and its marks are the means around their 10% and 90% points. Its count includes its share of the bonds, so a formally empty shell has one too.", "Energies are from the Fermi level, and states are counted down to −12 eV. A shell may have gaps between its marks, so its centre is a mean and needn't be a level. Weight in a distant band can pull a mark far out, and the centre too.", "Densities of states are of both spins, and are converged to about 5%, except beside narrow peaks and in dips. Those at the Fermi level are averaged over about 0.1 eV, so beside a steep edge they take in its tail.", "The rest of the states lies in shells that aren't named, such as most elements' outer s, or in no orbital, as between the atoms. Most metals' empty p shells aren't projected on, so their neighbours' counts and shares take in part of that weight.", "These states are calculated without spin–orbit coupling, which would split Pt 5d."], "values": {"filled_shells": {"Ru 4d": {"electrons_per_atom": 7.1, "centre_eV": -3.27, "lower_mark_eV": -5.8, "upper_mark_eV": -0.7}, "Rh 4d": {"electrons_per_atom": 8.2, "centre_eV": -3.11, "lower_mark_eV": -5.7, "upper_mark_eV": -0.8}, "Pt 5d": {"electrons_per_atom": 8.8, "centre_eV": -3.93, "lower_mark_eV": -6.0, "upper_mark_eV": -1.2}}, "states_at_the_fermi_level_per_eV_per_atom": 0.93, "mean_states_per_eV_per_atom_in_ranges_from_the_fermi_level": {"−1.5 to 0 eV": 1.14, "−0.3 to 0 eV": 0.87, "0 to 0.3 eV": 0.84, "0 to 1.5 eV": 1.18}, "shares_at_the_fermi_level_percent": {"Ru 4d": 46, "Rh 4d": 42, "Pt 5d": 5, "the rest": 7}, "states_at_the_fermi_level_per_eV_per_atom_of_its_element": {"Ru 4d": 0.97, "Rh 4d": 0.88, "Pt 5d": 0.4}}, "structure": {"cell": {"a": 8.086, "c": 3.798}, "sites": [["Ru", "8i", 0.342, 0, 0], ["Rh", "8h", 0.3299, 0.3299, 0], ["Pt", "2a", 0, 0, 0]], "relaxed_in": "r²SCAN", "starting_structure": "a calculated one from the Alexandria database"}, "ground_state": {"method": "r²SCAN", "program": "our DFT code", "energy_above_hull_meV_per_atom": 9, "magnetic_order": "none"}, "notes_on_the_results": {"notes": ["Within 1.5 eV of the Fermi level the density of states, per eV and atom and averaged over about 0.1 eV, is highest (1.83) at +0.90 eV. It stays above half of that from +0.33 to +1.38 eV. Within 1.5 eV of the Fermi level it is lowest (0.69) at the upper end of that range."]}, "run_times": {"this_property": ["Our DFT code, r²SCAN single point with density of states (9 atoms, 10×10×10 k-mesh, 19×19×19 k-mesh for the density of states): 35 s on 16 vCPUs (AMD EPYC)."]}}